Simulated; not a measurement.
{"formula": "CuNbO3", "space_group": "Pnma", "property": "effective masses", "method": {"name": "r²SCAN without spin–orbit coupling or phonons, as the bare bands' conductivity masses, averaged over each edge's carriers at 300 K", "program": "The DFT code and BoltzTraP2 26.3.1"}, "notes": ["A carrier's mass is the harmonic mean over directions.", "The distance to the next band is the least at one k-point, among the states within 0.1 eV of the edge.", "Coordinates of k are in the reciprocal axes of the conventional cell.", "The remaining notes are on the crystal's structure and ground state.", "r²SCAN binds monovalent Cu in oxides too weakly against divalent Cu and the metal, by about 0.1 eV for each Cu atom in our test against measurement. So it makes Cu₂O unstable against CuO and Cu, though the real one is stable.", "r²SCAN puts Cu's and Ag's filled d levels too high, so such a compound's gap is typically 0.8 to 1.5 eV too narrow, and can close."], "caution": "Some of these results are doubtful; see the notes after them.", "structure": {"cell": {"a": 5.629, "b": 7.718, "c": 5.175}, "sites": [["Cu", "4c", 0.0742, 0.25, 0.4806], ["Nb", "4a", 0, 0, 0], ["O", "4c", 0.0211, 0.25, 0.1104], ["O", "8d", 0.2004, 0.0559, 0.6935]], "relaxed_in": "r²SCAN", "starting_structure": "a calculated one from the Open Quantum Materials Database"}, "values": {"electron_mass_mₑ": 0.6, "electron_masses_by_direction_mₑ": {"along a": 0.49, "along b": 0.57, "along c": 0.8}, "electron_density_of_states_mass_mₑ": 2.2, "effective_density_of_conduction_states_at_300_K_per_cm3": 8.1e+19, "conduction_bottom_at": "zone-boundary point k = (0.5, 0, 0.5)", "distance_to_the_next_conduction_band_eV": 0.0, "hole_mass_mₑ": 5.9, "hole_masses_by_direction_mₑ": {"along b": 5.2, "along a": 6.2, "along c": 6.4}, "hole_density_of_states_mass_mₑ": 11, "effective_density_of_valence_states_at_300_K_per_cm3": 9.5e+20, "valence_top_at": "near k = (0.4, 0, 0)", "distance_to_the_next_valence_band_eV": 0.0}, "ground_state": {"method": "r²SCAN", "program": "dft", "energy_above_hull_meV_per_atom": 97, "magnetic_order": "none"}, "notes_on_the_results": {"notes": ["Two bands meet at the conduction bottom, to within 5 meV.", "The gap of these bands, 0.52 eV, is well under HSE06's with spin–orbit coupling, 1.40, so their edges may be other states than the real ones, or have other shapes.", "The remaining notes are on the crystal's structure and ground state.", "Another structure of this formula, a measured one (COD 1530352) in space group C2/m, lies 65 meV per atom below the crystal."], "on_the_method": {"known_error": "We have no test on bands as narrow as its holes', whose masses depend strongly on the functional, and whose real carriers often hop as small polarons."}}, "run_times": {"this_property": ["r²SCAN single point with band energies, 6 runs (20 atoms, 96 k-points): from 9 s (bands at 54 k-points) to 21 s (bands at 283 k-points) on 16 vCPUs (AMD EPYC), summing to 89 s.", "r²SCAN single point with band energies (20 atoms, 96 k-points, bands at 1 k-point): 18 s on 4 vCPUs (Intel Xeon).", "BoltzTraP2, band interpolation and Boltzmann transport (20 atoms, 12 bands, 803 irreducible k-points): 29 s on 4 vCPUs (AMD EPYC).", "Together these used 27 vCPU-minutes."]}}